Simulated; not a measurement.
{"formula": "RuC4O4F6", "space_group": "P-1", "property": "refractive index and optical absorption", "method": {"name": "r²SCAN+rVV10 by independent particles, moved to HSE06's gap, without excitons, local fields, phonons or spin–orbit coupling", "program": "dft", "known_error": "We have no test on magnets, and in our tests on 54 other crystals with direct gaps over 1.2 eV, it missed the refractive index measured below the gap by 3% on average."}, "notes": ["The onsets share the error of HSE06's gap. In our one test on a magnet of a 4d or 5d metal HSE06's gap was about 2 eV wider than the measured one, and in 44 magnetic insulators of 3d metals it missed by 0.7 eV on average.", "Coordinates of k are in the reciprocal axes of the conventional cell.", "The remaining notes are on the crystal's structure and ground state.", "Without a U, the gap in r²SCAN+rVV10 of a compound with moments on an open d shell can be several times too narrow.", "r²SCAN+rVV10 can choose the wrong magnetic order, or give one to a crystal that really has none."], "caution": "Some of these results are doubtful; see the notes after them.", "structure": {"cell": {"a": 5.248, "b": 8.659, "c": 8.179, "alpha": 86.96, "beta": 80.61, "gamma": 85.16}, "sites": [["Ru", "2i", 0.1741, 0.4637, 0.0618], ["C", "2i", 0.0431, 0.2309, 0.8628], ["C", "2i", 0.0551, 0.0721, 0.7843], ["C", "2i", 0.299, 0.6242, 0.7425], ["C", "2i", 0.4776, 0.7018, 0.599], ["O", "2i", 0.0624, 0.6303, 0.7385], ["O", "2i", 0.1377, 0.674, 0.1704], ["O", "2i", 0.2119, 0.2527, 0.9498], ["O", "2i", 0.4101, 0.562, 0.8593], ["F", "2i", 0.1813, 0.9731, 0.2125], ["F", "2i", 0.1711, 0.0815, 0.626], ["F", "2i", 0.1913, 0.9631, 0.864], ["F", "2i", 0.348, 0.7602, 0.4811], ["F", "2i", 0.3319, 0.4007, 0.4682], ["F", "2i", 0.4118, 0.1855, 0.3403]], "relaxed_in": "r²SCAN+rVV10", "starting_structure": "a measured one from the Crystallography Open Database"}, "values": {"refractive_index_at_long_wavelengths": 1.71, "electronic_permittivity": 2.94, "refractive_index_at_589_nm": 1.81, "refractive_index_at_589_nm_by_polarisation": {"at 45° from c": 1.62, "at 45° from b": 1.63, "at 22° from a": 2.14}, "birefringence_at_long_wavelengths": 0.345, "birefringence_at_589_nm": 0.52, "abbe_number": null, "onset_of_direct_absorption_at_1_per_μm_eV": 2.21, "onset_above_band_gap_eV": 0.1, "onset_of_direct_absorption_at_10_per_μm_eV": 3.94, "direct_absorption_at_589_nm_per_μm": 0, "efficiency_of_an_ideal_solar_cell_0.5_μm_thick_by_direct_absorption_percent": 4.8}, "ground_state": {"method": "r²SCAN+rVV10", "program": "dft", "energy_above_hull_meV_per_atom": 134, "magnetic_order": "ferromagnetic", "kind_of_order_is_decided_in_this_method": false}, "notes_on_the_results": {"notes": ["Every transition is moved up by 1.29 eV, which makes the least direct gap 2.11 eV, as in HSE06. That is also its band gap.", "The transition across r²SCAN+rVV10's least direct gap, at the zone-boundary point k = (0, 0.5, 0), is forbidden or nearly so: its Kane energy 2|p|²/m is under 0.01 eV. The first transition at that point whose mean Kane energy is 1 eV or more lies 1.85 eV higher.", "Some polarisation reaches 1 per μm at 2.11 eV, and each has done so by 4.24 eV. But they don't all reach it at once until 5.47 eV.", "Up to 9 eV, the mean ε₂, smoothed, has 7 peaks, of which the lowest in energy and the most prominent are 0.32 at 2.3 eV, 3.7 at 4.1 eV, 2.6 at 6.4 eV and 3.6 at 8.3 eV.", "The mean index doesn't rise from 656 nm to 486, where it is 1.77 and 1.76, so it has no Abbe number.", "Sunlight (AM1.5G) offers 12.3 mA/cm² above the band gap of 2.11 eV, of which a film 500 nm thick on a mirror, with no reflection at its front, absorbs 2.9. With only the radiative loss of a perfect absorber with that gap, a film's efficiency would be 4.8%. That is as uncertain as the absorption near the edge.", "The shift exceeds the gap that it corrects, so the strength of the absorption near the edge is uncertain. Where that absorption is strong, the index is uncertain too, even at long wavelengths. In a magnet one shift for all transitions is crude, and those within an ion's own shell, which colour many such crystals, are missing. Local fields would lower the index and the absorption most for light polarised perpendicular to its chains.", "The remaining notes are on the crystal's structure and ground state.", "The crystal's relaxation moved far from the starting structure.", "Its volume ends 9% smaller and its cell's c ends 10% shorter than in the measured structure from which it began. The calculation leaves out thermal and zero-point expansion.", "The magnetic order is undecided, since the lowest states are too close to rank with confidence.", "The ground state leaves out spin–orbit coupling, which is strong on Ru, and can change or remove the moments, and with them the order and any gap."]}, "run_times": {"this_property": ["HSE06 single point with band energies (30 atoms, 24 k-points, bands at 3 k-points, spin-polarised): 76 s on 16 vCPUs (AMD EPYC).", "r²SCAN+rVV10 single point with independent-particle optics, 2 runs (30 atoms, 112 k-points, spin-polarised): 69 s (1 k-point for the optics, 48 empty bands) and 19 min (92 empty bands) on 16 vCPUs (AMD EPYC).", "Together these used 5.7 vCPU-hours."]}}